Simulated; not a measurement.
{"formula": "SiC", "space_group": "R3m", "property": "Pockels effect", "method": {"name": "r²SCAN perturbation theory for χ⁽²⁾, the Raman tensors, the Born charges and the vibrations at Γ, in a clamped cell at 0 K and at low optical frequency", "program": "The DFT code for χ⁽²⁾, the Raman tensors and the refractive indices for the vibrations, the Born charges and the clamped permittivity for the crystal's structure, with our own scripts for combining those by Veithen, Gonze and Ghosez's formula", "known_error": "In our tests on ten bulk crystals with gaps over 1.5 eV in r²SCAN, a main entry was typically 16% from the measured one and 0.6 to 1.3 times it, but three or four times off against films of AlN and GaN, and other entries were rougher."}, "notes": ["r is in Voigt's notation, with x along a and z along c. Symmetry gives the entries that aren't listed, and all change sign in the inverted crystal.", "Each largest value is over all polarisations of the light and directions of the field. The field's sense, which isn't given, is the one that makes r positive, and its parts' signs follow that.", "A field E changes the refractive index n by −n³rE/2.", "The remaining notes are on the crystal's structure and ground state.", "The gap in r²SCAN is typically 20 to 30% too narrow, by our tests."], "values": {"largest_r_pm_per_V": 0.39, "largest_n3r_pm_per_V": 6.78, "largest_n3r_over_the_permittivity_along_the_field_pm_per_V": 0.67, "of_the_largest_r": {"light_polarised": "along c", "field": "along c", "electrons_part_pm_per_V": 1.02, "ions_part_pm_per_V": -0.63, "clamped_permittivity_along_the_field": 10.1, "vibrations_that_give_most": [{"frequency_cm-1": 792, "part_pm_per_V": -0.62, "kinetic_energy": "70% on C and 30% on Si"}]}, "r_pm_per_V": {"r33": -0.39, "r13": 0.29, "r51": 0.29, "r22": 0.11}, "electrons_parts_pm_per_V": {"r33": -1.02, "r13": 0.54, "r51": 0.53, "r22": 0.19}, "ions_parts_pm_per_V": {"r33": 0.63, "r13": -0.25, "r51": -0.24, "r22": -0.08}, "refractive_indices_for_light_polarised": {"across c": 2.562, "along c": 2.592}}, "measured": ["Measured on SiC (hexagonal, P63mc): refractive index 2.6837 (at 501.7 nm, in the basal plane, 298 K).", "Measured on SiC (6H, P63mc): refractive index 2.68 (at 620 nm, along c, 293 K).", "Measured on SiC (P63mc): refractive index 2.648 (at 546.1 nm, in the basal plane, minimum deviation).", "Measured on SiC (hexagonal, P63mc): refractive index 2.7337 (at 501.7 nm, along c, 298 K).", "Measured on SiC (α, P63mc): refractive index 2.627 (single crystal, at 671 nm, in the basal plane).", "Measured on SiC (carborundum): refractive index 2.697 (at 589 nm, along c)."], "structure": {"cell": {"a": 3.079, "c": 60.41}, "sites": [["Si", "3a", 0, 0, 0], ["Si", "3a", 0, 0, 0.0834], ["Si", "3a", 0, 0, 0.2083], ["Si", "3a", 0, 0, 0.2917], ["Si", "3a", 0, 0, 0.4584], ["Si", "3a", 0, 0, 0.5833], ["Si", "3a", 0, 0, 0.7084], ["Si", "3a", 0, 0, 0.8333], ["C", "3a", 0, 0, 0.0312], ["C", "3a", 0, 0, 0.1146], ["C", "3a", 0, 0, 0.2395], ["C", "3a", 0, 0, 0.3229], ["C", "3a", 0, 0, 0.4896], ["C", "3a", 0, 0, 0.6147], ["C", "3a", 0, 0, 0.7397], ["C", "3a", 0, 0, 0.8646]], "relaxed_in": "r²SCAN", "starting_structure": "a measured one from the Crystallography Open Database"}, "ground_state": {"method": "r²SCAN", "program": "dft", "energy_above_hull_meV_per_atom": 0, "magnetic_order": "none"}, "notes_on_the_results": {"notes": ["The electrons' response keeps r²SCAN's own gap, which is about 2.5 eV on its k-mesh, though a mesh can miss the band edges. The cell is clamped, as above its acoustic resonances, so the part that a piezoelectric strain adds is left out.", "The product n³r is largest for about the same light and field as r.", "The ratio of n³r to the clamped permittivity along the field is largest for about the same light and field as r.", "The structure was relaxed with older ones. The vibrations and the Born charges have the older ones too."]}, "run_times": {"this_property": ["r²SCAN DFPT Γ-point phonons, permittivity and Born charges with their ground state (16 atoms, 64 k-points, further k-points of its own for the field's response): 25 s on 16 vCPUs (AMD EPYC).", "r²SCAN DFPT Raman tensors and χ⁽²⁾ with their ground state (16 atoms, 25 k-points, further k-points of its own for the field's response): 89 s on 16 vCPUs (Intel Xeon).", "Together these used 30 vCPU-minutes."]}}